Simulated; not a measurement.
{"formula": "C8H16CoO12", "space_group": "P-1", "property": "surface energy and band edges", "of": {"face": "(1 1 -1)", "terminations": ["H (out of CH6O3), with H (out of C2H2O) at 0.47 Å, O (out of HO) at 0.67 Å, H (out of HO) at 1.09 Å, HO (out of C2H2O) at 1.34 Å, H4O (out of CH6O3) at 1.88 Å, half a plane of O at 2.12 Å and H at 2.31 Å beneath it as cut", "half a plane of O, with CH2O2 (out of CH6O3) at 0.26 Å, C2H (out of C2H2O) at 0.76 Å, O (out of HO) at 0.96 Å, C2H2 at 1.20 Å, H (out of HO) at 1.39 Å, C2HO (out of C2H2O) at 1.63 Å, CH5O3 (out of CH6O3) at 2.17 Å and 2 O at 2.41 Å beneath it as cut"]}, "method": {"name": "r²SCAN+U+rVV10 (U = 2.3 eV on Co) on a slab", "program": "dft"}, "notes": ["The cut isn't flat, but goes round some atoms.", "The cut breaks 0.8 Co–O (2.08 Å) bonds per nm², besides 8.0 H···O (1.67 to 2.09 Å) hydrogen bonds, for the two new faces together.", "The slab's two sides differ, so its energy and stress are their means, and any pair of numbers is in the order of the terminations.", "With a U, the d or f electrons at a face may have several states, and no other was sought.", "The slab is bare and stoichiometric. A learned potential (PET-OMat) chose its cut.", "The remaining notes are on the crystal's structure and ground state.", "In our tests on oxides, the gap in r²SCAN with a U missed measured ones by 0.5 eV on average, and was about as often too wide as too narrow.", "r²SCAN+U+rVV10 can choose the wrong magnetic order, or give one to a crystal that really has none."], "caution": "Some of these results are doubtful; see the notes after them.", "values": {"mean_surface_energy_J_per_m2": null, "ionisation_energy_eV": null, "electron_affinity_eV": null}, "structure": {"cell": {"a": 6.619, "b": 8.53, "c": 12.213, "alpha": 87.95, "beta": 85.75, "gamma": 71.15}, "sites": [["Co", "2i", 0.0309, 0.4971, 0.2042], ["H", "2i", 0.1199, 0.7322, 0.8885], ["H", "2i", 0.1235, 0.2019, 0.1446], ["H", "2i", 0.1013, 0.3125, 0.9742], ["H", "2i", 0.1305, 0.2136, 0.8625], ["H", "2i", 0.1702, 0.6954, 0.4907], ["H", "2i", 0.1708, 0.9125, 0.7365], ["H", "2i", 0.2533, 0.6119, 0.6915], ["H", "2i", 0.2737, 0.4446, 0.6356], ["H", "2i", 0.2612, 0.3742, 0.4302], ["H", "2i", 0.4235, 0.8529, 0.8648], ["H", "2i", 0.3345, 0.6055, 0.1228], ["H", "2i", 0.3646, 0.8847, 0.162], ["H", "2i", 0.3685, 0.7966, 0.9835], ["H", "2i", 0.4255, 0.4113, 0.1074], ["H", "2i", 0.4307, 0.2555, 0.8826], ["H", "2i", 0.5002, 0.8398, 0.3355], ["C", "2i", 0.002, 0.0847, 0.5951], ["C", "2i", 0.0086, 0.1756, 0.695], ["C", "2i", 0.0955, 0.8284, 0.4956], ["C", "2i", 0.0976, 0.9114, 0.5907], ["C", "2i", 0.3116, 0.1669, 0.305], ["C", "2i", 0.4092, 0.0822, 0.405], ["C", "2i", 0.4086, 0.1727, 0.4996], ["C", "2i", 0.5013, 0.9104, 0.4073], ["O", "2i", 0.0138, 0.2952, 0.1094], ["O", "2i", 0.0625, 0.6693, 0.308], ["O", "2i", 0.0889, 0.09, 0.7789], ["O", "2i", 0.1575, 0.3095, 0.897], ["O", "2i", 0.2183, 0.3229, 0.3107], ["O", "2i", 0.1948, 0.8255, 0.678], ["O", "2i", 0.2536, 0.4984, 0.7067], ["O", "2i", 0.295, 0.5078, 0.1059], ["O", "2i", 0.3232, 0.0867, 0.2181], ["O", "2i", 0.3234, 0.3399, 0.5027], ["O", "2i", 0.3629, 0.7762, 0.9045], ["O", "2i", 0.4117, 0.7845, 0.1178]], "relaxed_in": "r²SCAN+U+rVV10 (U = 2.3 eV on Co)", "starting_structure": "a measured one from the Crystallography Open Database", "slab": {"atoms": 222, "thickness_A": 15.6, "surface_cell": {"a": 8.95, "b": 14.32, "gamma": 102.6}}}, "ground_state": {"method": "r²SCAN+U+rVV10", "program": "dft", "energy_above_hull_meV_per_atom": 83, "magnetic_order": "antiferromagnetic", "kind_of_order_is_decided_in_this_method": false}, "notes_on_the_results": {"notes": ["Those differ slightly, which adds to the error of any difference between the runs, and can by itself fail a check.", "As cut, the slab has an electric field inside, from a polar cut or from charge that passes between its sides, and it wasn't relaxed. Another termination of this face needn't have one. Such a field tilts a slab's levels, and makes its energy depend on its thickness. So its figures are unreliable, and none is given as a value.", "The remaining notes are on the crystal's structure and ground state.", "Its volume ends 7% smaller than in the measured structure from which it began. The calculation leaves out thermal and zero-point expansion.", "The magnetic order is undecided, since the lowest states are too close to rank with confidence."], "on_the_method": {"known_error": "None applies, since it gives no value."}}, "run_times": {"this_property": ["The learned potential PET-OMat, first guess at the structure, which DFT may not use (74 atoms): 44 s on 4 vCPUs (AMD EPYC).", "The learned potential PET-OMat, screening and relaxations of candidate slabs, 10 runs: from 7 s (at most 96 atoms) to 29 min (at most 200 atoms, 9 faces) on 16 vCPUs, summing to 84 min.", "r²SCAN+U+rVV10 relaxation in a fixed cell, 3 runs (spin-polarised): from 94 s (74 atoms, 6 k-points, cell with vacuum, 8 steps) to 2.0 min (148 atoms, 6 k-points, cell with vacuum, 7 steps) on 16 vCPUs (AMD EPYC), summing to 5.6 min.", "r²SCAN+U+rVV10 single point, 18 runs (spin-polarised): from 19 s (74 atoms, 4 k-points, cell with vacuum) to 15 min (74 atoms, 336 k-points) on 16 vCPUs, summing to 98 min.", "r²SCAN+U+rVV10 single point, 5 runs (222 atoms, spin-polarised, cell with vacuum): from 19 min to 69 min (both of those: 28 k-points) on 32 vCPUs, summing to 3.3 h.", "r²SCAN+U+rVV10 single point with band energies, 2 runs (spin-polarised): 31 s (74 atoms, 18 k-points, bands at 1 k-point) and 4.3 min (148 atoms, 12 k-points, bands at 20 k-points, cell with vacuum) on 16 vCPUs (AMD EPYC).", "HSE06 single point with band energies (74 atoms, 18 k-points, bands at 3 k-points, spin-polarised): 2.7 min on 32 vCPUs (Intel Xeon).", "HSE06 single point (74 atoms, 4 k-points, spin-polarised, cell with vacuum): 1.7 min on 16 vCPUs (AMD EPYC).", "r²SCAN+U+rVV10 single point, with its SCF unconverged, 2 runs (222 atoms, spin-polarised, cell with vacuum): 25 min (6 k-points) and 5.0 h (35 k-points) on 32 vCPUs (Intel Xeon).", "r²SCAN+U+rVV10 single point, out of memory (222 atoms, 35 k-points, spin-polarised, cell with vacuum): 64 s on 32 vCPUs (Intel Xeon).", "r²SCAN+U+rVV10 single point, 3 runs (222 atoms, spin-polarised, cell with vacuum): from 79 min (6 k-points) to 3.0 h (35 k-points) on 32 vCPUs, summing to 6.5 h.", "Together these used 540 vCPU-hours.", "These runs were for 8 cuts of its faces together."]}}